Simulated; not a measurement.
{"formula": "AgTaF6", "space_group": "P4_2/mcm", "property": "elastic stiffness", "method": {"name": "r²SCAN, from the stresses under strains of about 1% with the atoms relaxed, at 0 K", "program": "dft", "known_error": "In our tests of r²SCAN on semiconductors and insulators without moments, the bulk modulus was typically 6% from the measured one (167 crystals), and the shear modulus 4%, mostly too high (57)."}, "notes": ["The constants are the independent ones, in Voigt's notation, with x along a and y in the plane of a and b.", "The first three moduli are a polycrystal's, as Hill's means of Reuss's and Voigt's bounds, and they give the sound speeds and the Debye temperature. The hydrostatic bulk modulus is a single crystal's, in the limit of zero pressure. The minimum conductivity is Cahill's estimate of what vibrations alone would carry in the same solid fully disordered, at high temperature, and isn't the crystal's.", "An elastically stable crystal can still have unstable vibrations.", "The values leave out spin–orbit coupling.", "The remaining notes are on the crystal's structure and ground state.", "r²SCAN puts Cu's and Ag's filled d levels too high, so such a compound's gap is typically 1 to 2 eV too narrow, and can close.", "With spin–orbit coupling a gap in r²SCAN is usually too narrow, so it needn't be nearer the real one than the gap without."], "caution": "Some of these results are doubtful; see the notes after them.", "structure": {"cell": {"a": 5.009, "c": 9.374}, "sites": [["Ag", "2b", 0, 0, 0.25], ["Ta", "2c", 0.5, 0.5, 0], ["F", "4i", 0.2303, 0.2303, 0], ["F", "8o", 0.308, 0.308, 0.3574]], "relaxed_in": "r²SCAN", "starting_structure": "a measured one from the Crystallography Open Database"}, "values": {"bulk_modulus_GPa": 40.6, "shear_modulus_GPa": 4.1, "young_modulus_GPa": 11.8, "poisson_ratio": 0.45, "elastically_stable": true, "elastic_constants_GPa": {"C11": 54.7, "C12": 37.8, "C13": 32.3, "C33": 52.0, "C44": 1.0, "C66": 8.5}, "density_g_per_cm3": 5.69, "hydrostatic_bulk_modulus_GPa": 40.4, "bulk_modulus_bounds_GPa": [40.4, 40.7], "shear_modulus_bounds_GPa": [2.1, 6.0], "universal_anisotropy_index": 9.3, "bulk_over_shear_modulus": 9.95, "young_moduli_along_x_y_z_GPa": [25.6, 25.6, 29.4], "linear_compressibilities_along_x_y_z_per_TPa": [7.23, 7.23, 10.2], "longitudinal_sound_speed_km_per_s": 2.84, "transverse_sound_speed_km_per_s": 0.85, "mean_sound_speed_km_per_s": 0.96, "debye_temperature_K": 117, "minimum_lattice_thermal_conductivity_W_per_m_K": 0.42}, "ground_state": {"method": "r²SCAN", "program": "dft", "energy_above_hull_meV_per_atom": 0, "magnetic_order": "none"}, "notes_on_the_results": {"notes": ["The crystal is so anisotropic that its polycrystal's shear modulus, and what follows from that, is only a rough guide.", "Its softest strain costs so little that a small error could make it unstable, so the shear modulus, and all that follows from that, is rough."]}, "run_times": {"this_property": ["r²SCAN relaxation in a fixed cell for the elastic constants, 4 runs (16 atoms, 72 k-points): from 8 s to 11 s (both of those: 4 steps) on 16 vCPUs (AMD EPYC), summing to 40 s.", "r²SCAN relaxation in a fixed cell for the elastic constants (16 atoms, 72 k-points, 1 step): 11 s on 4 vCPUs (AMD EPYC).", "Together these used 11 vCPU-minutes."]}}